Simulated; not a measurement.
{"formula": "BaSr2Np3N8", "space_group": "R3m", "property": "effective masses", "method": {"name": "r²SCAN without spin–orbit coupling or phonons, as the bare bands' conductivity masses, averaged over each edge's carriers at 300 K", "program": "The DFT code and BoltzTraP2 26.3.1"}, "notes": ["A carrier's mass is the harmonic mean over directions.", "The distance to the next band is the least at one k-point, among the states within 0.1 eV of the edge.", "The masses are averaged over magnetic domains.", "A density-of-states mass is that of one band with both spins which would hold as many carriers.", "The moments are held in their order, which a real crystal may have lost at 300 K. Another order, even of nearly the same energy, can halve or double a heavy mass.", "In reality an actinide's 5f bands are much changed by spin–orbit coupling and by correlation, which are left out, so the figures for any edge that is made of them are only a rough guide.", "Coordinates of k are in the reciprocal axes of the conventional cell.", "The remaining notes are on the crystal's structure and ground state.", "A partly filled 5f shell has several states in r²SCAN, and a calculation can end in one that is up to 0.1 eV per atom above the lowest, with another gap and another ranking of the magnetic orders.", "The ground state's moments on neptunium are the spins alone, without the orbital moments that spin–orbit coupling brings. The real moments on neptunium, and their order, may be quite different, or they may vanish.", "r²SCAN puts the filled 5f levels of neptunium too high and the empty ones too low, so the real gap may be much wider than r²SCAN's.", "With spin–orbit coupling a gap in r²SCAN is usually too narrow, so it needn't be nearer the real one than the gap without.", "r²SCAN can choose the wrong magnetic order, or give one to a crystal that really has none."], "caution": "Some of these results are doubtful; see the notes after them.", "values": {"electron_mass_mₑ": 4.6, "electron_masses_by_direction_mₑ": {"in the ab plane": 3.2, "along c": 34}, "electron_density_of_states_mass_mₑ": 4.2, "effective_density_of_conduction_states_at_300_K_per_cm3": 2.1e+20, "conduction_bottom_at": "zone-boundary point k = (0, 0.5, 1)", "distance_to_the_next_conduction_band_of_its_spin_eV": 0.0, "distance_to_the_conduction_bottom_of_the_other_spin_eV": 0.18, "hole_mass_mₑ": 24, "hole_masses_by_direction_mₑ": {"in the ab plane": 28, "along c": 18}, "hole_density_of_states_mass_mₑ": 13, "effective_density_of_valence_states_at_300_K_per_cm3": 1.1e+21, "valence_top_at": "Γ", "distance_to_the_next_valence_band_of_its_spin_eV": 0.01, "distance_to_the_valence_top_of_the_other_spin_eV": 0.05}, "structure": {"cell": {"a": 6.977, "c": 17.875}, "sites": [["Ba", "3a", 0, 0, 0], ["Sr", "3a", 0, 0, 0.2306], ["Sr", "3a", 0, 0, 0.6175], ["Np", "9b", 0.167, 0.833, 0.4513], ["N", "3a", 0, 0, 0.3899], ["N", "3a", 0, 0, 0.8435], ["N", "9b", 0.138, 0.862, 0.7267], ["N", "9b", 0.1918, 0.8082, 0.1763]], "relaxed_in": "r²SCAN", "starting_structure": "a calculated one from the Alexandria database"}, "ground_state": {"method": "r²SCAN", "program": "dft", "energy_above_hull_meV_per_atom": 22, "magnetic_order": "ferrimagnetic", "kind_of_order_is_decided_in_this_method": false}, "notes_on_the_results": {"notes": ["HSE06 puts the conduction bottom at zone-boundary point k = (0, 0, 1.5), so the electrons' masses may differ from these.", "HSE06 puts the valence top at zone-boundary point k = (0, 0.5, 1), so the holes' masses may differ from these.", "The gap of these bands, 1.10 eV, is well under HSE06's, 1.92, so their edges may be other states than the real ones, or have other shapes.", "The remaining notes are on the crystal's structure and ground state.", "The magnetic order is undecided, since the lowest states are too close to rank with confidence."], "on_the_method": {"known_error": "We have no test on magnets or on bands as narrow as its electrons' and holes', whose masses depend strongly on the functional, and whose real carriers often hop as small polarons."}}, "run_times": {"this_property": ["r²SCAN single point with band energies, 5 runs (14 atoms, 196 k-points, spin-polarised): from 76 s (bands at 68 k-points) to 3.2 min (bands at 320 k-points) on 16 vCPUs, summing to 12 min.", "BoltzTraP2, band interpolation and Boltzmann transport (14 atoms, 16 bands, 573 irreducible k-points): 14 s on 4 vCPUs (Intel Xeon).", "Together these used 3.2 vCPU-hours."]}}